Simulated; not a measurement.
{"formula": "Ca2Pt3Ga4Sn", "space_group": "P-4m2", "property": "Bader charges", "method": {"name": "r²SCAN, with Bader's analysis of the density", "program": "our DFT code", "known_error": "In our tests on over 100 crystals, our DFT code's and VASP's mean charges of an element differed by 0.01 e in the median, and by about 0.3 e at most, in perchlorates, where our DFT code's match a calculation with all the electrons."}, "notes": ["Sites are numbered by element in the order of the structure's list, and are given only where an element's atoms differ by 0.05 e or more.", "A Bader charge is not an oxidation state: in a salt it's usually smaller, and in an alloy it also counts how the atoms share the space.", "Our own script averages the atoms' charges, and gives any maximum of the density on a bond between two like atoms of a non-metal or metalloid to those atoms.", "Electrons between the atoms, as in an electride, count as an atom's unless the density has a maximum there.", "The values leave out spin–orbit coupling."], "structure": {"cell": {"a": 4.221, "c": 11.014}, "sites": [["Ca", "2g", 0, 0.5, 0.2596], ["Pt", "1a", 0, 0, 0], ["Pt", "2g", 0, 0.5, 0.6264], ["Ga", "1c", 0.5, 0.5, 0.5], ["Ga", "1d", 0, 0, 0.5], ["Ga", "2g", 0, 0.5, 0.8492], ["Sn", "1b", 0.5, 0.5, 0]], "relaxed_in": "r²SCAN", "starting_structure": "a calculated one from the Alexandria database"}, "values": {"mean_charges_e": {"Ca": 1.45, "Pt": -1.42, "Ga": 0.32, "Sn": 0.1}, "charges_of_unlike_sites_e": {"Pt1": -1.22, "Pt2": -1.53, "Ga1": 0.54, "Ga2": 0.52, "Ga3": 0.11}, "mean_basin_volumes_Å3": {"Ca": 14.0, "Pt": 27.1, "Ga": 16.1, "Sn": 22.6}}, "ground_state": {"method": "r²SCAN", "program": "our DFT code", "energy_above_hull_meV_per_atom": 56, "magnetic_order": "none"}, "run_times": {"this_property": ["Our DFT code, r²SCAN single point with Bader charges (10 atoms, 432 k-points): 36 s on 4 vCPUs (AMD EPYC)."]}}